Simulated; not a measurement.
{"material": "Rh(111) on LaGaO₃(010) (orthorhombic perovskite structure)", "family": "metal films on oxides and halides", "design": {"metal": "Rh(111)", "substrate": "LaGaO3(010)"}, "interface": "Rh(111) on LaGaO₃(010) (orthorhombic perovskite structure)", "metal_structure": "fcc", "model": "A clean film on a clean face, at 0 K. It is strained to a common cell with at least six of its atoms to a layer, and never to a smaller one or a multiple of that, even where the two lattices match, so it usually meets the face at many different sites. The work of adhesion is the work to part them, or twice the metal's surface energy if that is less. The contact angle follows from it by the Young–Dupré equation.", "method": "r²SCAN+rVV10 with PAW at 450 eV, in the DFT code. The learned potential PET-MAD searched for the face's reconstruction and the film's placing, and DFT relaxed the lowest that it found, with the ceramic's lower half held and the film's outer layers rigid. There is no dipole correction. The ceramic's surface energy is that of the lowest reconstruction that PET-MAD found in short searches of the face's smallest cell and of larger ones, by r²SCAN+rVV10, with its own PAW datasets and a smooth cutoff centred on 540 eV. It was relaxed on the slab's top, and the underside's share was taken off, so that the value is for a slab with it on both faces. A longer search might lower it. Each material's crystal, the ceramic's surface energy, the metal's and an insulator's band edges were calculated once beforehand, and aren't among this design's timed runs. The crystals and edges are from the DFT code, and a surface energy whose method isn't given above is from the DFT code.", "check_against_measurements": {"summary": "The work of adhesion was compared with published wetting, mostly read at second hand (Harding 1970, Ogino 1973, Li 1992, Gladkikh 2015, and others). Nearly all is of liquid drops, whose works were divided by 0.78, the median ratio of the liquids' measured tensions to the calculated surface energies. On 46 pairs, changes were 0.73 J/m² off, against 0.84 for predicting none, but changes of substrate alone were no better than predicting none, and Fe, Co and Ni on silica came out about 1 J/m² too low. So the least change is supported only for a change of metal. A single contact angle, fitted to all pairs, does better, at 0.60. Pairs that reacted in the laboratory were left out, though some are allowed here, such as Ti on MgO. The angle was not scored, and the height and the barrier are unchecked. Three pairs that were found later, on Y₂O₃ and BaTiO₃, were missed by 0.4 to 0.6 J/m², and leave those figures nearly as they are. Only 16 of the listed crystals were compared, so the rest are unchecked, as are films of Sb, Bi and compounds.", "properties": {"work of adhesion": {"bar": "missed, with an error in a change of 0.73 J/m² where at most 0.45 was allowed, and 73% of signs right where 80% were needed", "least_change_taken_as_resolved": "0.8 J/m²"}}, "failed": {"a work of adhesion's change between two substrates": "an error in a change of 0.68 J/m², against a bar of 0.45 and 0.60 for predicting no change"}}, "warnings": ["This face is polar, so half of its outermost plane was moved to the slab's other side. A real one may be compensated otherwise."], "caution": "Some of these results are doubtful; see the notes after them.", "work_of_adhesion_J_per_m2": null, "work_to_part_J_per_m2": null, "work_to_part_before_sides_relax_J_per_m2": null, "work_to_part_by_PET_MAD_J_per_m2": null, "given_back_as_sides_relax_J_per_m2": null, "contact_angle_degrees": null, "metal_surface_energy_J_per_m2": 2.67, "ceramic_surface_energy_mean_of_both_faces_J_per_m2": 1.6, "first_layer_above_highest_ceramic_atom_angstrom": 1.84, "first_layer_to_nearest_ceramic_atom": {"Rh–Ga": {"least_angstrom": 2.33, "mean_angstrom": 2.92, "film_atoms": 14, "film_atoms_near_the_least": 7, "near_means_within_angstrom": 0.35}, "Rh–O": {"least_angstrom": 2.06, "mean_angstrom": 2.68, "film_atoms": 14, "film_atoms_near_the_least": 6, "near_means_within_angstrom": 0.35}, "Rh–La": {"least_angstrom": 3.62, "mean_angstrom": 4.01, "film_atoms": 14, "film_atoms_near_the_least": 6, "near_means_within_angstrom": 0.35}}, "in_the_top_angstrom_of_a_cell_of_the_bare_face": "2 O and 1 Ga, for the reconstruction under the film", "area_angstrom2": 90.6, "film_principal_strains": [0.0634, -0.0211], "angle_as_laid_between_film_shortest_in_plane_bond_and_face_shortest_repeat_degrees": 0.0, "k_mesh": [5, 2, 1], "electron_barrier_with_HSE06_edges_eV": null, "ceramic_HSE06_gap_on_its_mesh_eV": 5.53, "barrier_range_over_the_middle_atoms_eV": null, "barrier_definition": "The bulk's HSE06 conduction edge, lined up on the electrostatic potential at the slab's middle atoms, less the slab's r²SCAN+rVV10 Fermi level. The range is the span of those atoms' line-ups. That span is between single sites of a thin, relaxed slab, and isn't the mean's error. In 173 test designs the innermost atoms alone moved the mean by at most about 0.25 eV.", "bulk_HSE06_and_r2SCAN_edges_seconds_on_16_CPUs": 175, "crystals": ["LaGaO₃ is indexed in Pnma, with a = 5.481 Å, b = 7.755 Å, c = 5.508 Å, as DFT relaxed it. It started from the Crystallography Open Database's entry 1526869, which PET-MAD relaxed first."], "structure_relaxed_by_PET_MAD": {"cell_angstrom": [[0.0, 5.481, 0.0], [-16.523, 0.0, 0.0], [0.0, 0.0, 35.086]], "elements": ["Ga", "Ga", "Ga", "O", "O", "O", "O", "O", "O", "La", "La", "La", "La", "La", "La", "O", "O", "O", "O", "O", "O", "O", "O", "O", "O", "O", "O", "Ga", "Ga", "Ga", "Ga", "Ga", "Ga", "O", "O", "O", "O", "O", "O", "La", "La", "La", "La", "La", "La", "O", "O", "O", "O", "O", "O", "O", "O", "O", "O", "O", "O", "Ga", "Ga", "Ga", "Ga", "Ga", "Ga", "O", "O", "O", "O", "O", "O", "La", "La", "La", "La", "La", "La", "O", "O", "O", "O", "O", "O", "O", "O", "O", "O", "O", "O", "Ga", "Ga", "Ga", "Ga", "Ga", "Ga", "O", "O", "O", "O", "O", "O", "La", "La", "La", "La", "La", "La", "O", "O", "O", "O", "O", "O", "O", "O", "O", "O", "O", "O", "Ga", "Ga", "Ga", "Rh", "Rh", "Rh", "Rh", "Rh", "Rh", "Rh", "Rh", "Rh", "Rh", "Rh", "Rh", "Rh", "Rh", "Rh", "Rh", "Rh", "Rh", "Rh", "Rh", "Rh", "Rh", "Rh", "Rh", "Rh", "Rh", "Rh", "Rh", "Rh", "Rh", "Rh", "Rh", "Rh", "Rh", "Rh", "Rh", "Rh", "Rh", "Rh", "Rh", "Rh", "Rh", "Rh", "Rh", "Rh", "Rh", "Rh", "Rh", "Rh", "Rh", "Rh", "Rh", "Rh", "Rh", "Rh", "Rh"], "positions_angstrom": [[-3.056, 3.01, 5.793], [-8.564, 3.01, 5.793], [-14.071, 3.01, 5.793], [-4.305, 1.822, 6.017], [-9.812, 1.822, 6.017], [-15.32, 1.822, 6.017], [-2.626, 4.64, 5.5], [-8.134, 4.64, 5.5], [-13.642, 4.64, 5.5], [-2.765, 0.199, 7.557], [-8.273, 0.199, 7.557], [-13.78, 0.199, 7.557], [-5.513, 2.88, 7.788], [-11.02, 2.88, 7.788], [-0.005, 2.88, 7.788], [-0.364, 5.332, 7.71], [-5.872, 5.332, 7.71], [-11.379, 5.332, 7.71], [-2.316, 2.702, 7.572], [-7.824, 2.702, 7.572], [-13.332, 2.702, 7.572], [-3.9, 4.293, 9.303], [-9.407, 4.293, 9.303], [-14.915, 4.293, 9.303], [-4.266, 1.566, 9.35], [-9.774, 1.566, 9.35], [-15.282, 1.566, 9.35], [-2.745, 2.762, 9.644], [-8.252, 2.762, 9.644], [-13.76, 2.762, 9.644], [-16.518, 0.006, 9.578], [-5.502, 0.006, 9.578], [-11.01, 0.006, 9.578], [-1.515, 1.257, 9.857], [-7.022, 1.257, 9.857], [-12.53, 1.257, 9.857], [-1.212, 3.942, 9.954], [-6.719, 3.942, 9.954], [-12.227, 3.942, 9.954], [-2.72, 5.378, 11.526], [-8.227, 5.378, 11.526], [-13.735, 5.378, 11.526], [-0.019, 2.624, 11.596], [-5.526, 2.624, 11.596], [-11.034, 2.624, 11.596], [-5.131, 0.049, 11.536], [-10.639, 0.049, 11.536], [-16.146, 0.049, 11.536], [-3.13, 2.786, 11.57], [-8.638, 2.786, 11.57], [-14.145, 2.786, 11.57], [-1.256, 3.988, 13.217], [-6.764, 3.988, 13.217], [-12.271, 3.988, 13.217], [-1.498, 1.247, 13.217], [-7.005, 1.247, 13.217], [-12.513, 1.247, 13.217], [0.0, 0.0, 13.499], [-5.508, 0.0, 13.499], [-11.015, 0.0, 13.499], [-2.754, 2.74, 13.499], [-8.261, 2.74, 13.499], [-13.769, 2.74, 13.499], [-4.26, 1.489, 13.776], [-9.764, 1.495, 13.783], [-15.26, 1.486, 13.772], [-4.021, 4.23, 13.763], [-9.514, 4.236, 13.775], [-15.023, 4.226, 13.764], [-2.795, 0.109, 15.44], [-8.322, 0.124, 15.486], [-13.779, 0.107, 15.428], [-5.502, 2.859, 15.44], [-10.952, 2.86, 15.488], [-16.492, 2.847, 15.441], [-0.393, 5.427, 15.411], [-5.932, 5.437, 15.448], [-11.379, 5.433, 15.46], [-2.374, 2.679, 15.444], [-7.906, 2.676, 15.5], [-13.357, 2.674, 15.474], [-4.018, 4.236, 17.001], [-9.498, 4.264, 17.088], [-14.991, 4.246, 17.002], [-4.301, 1.5, 17.026], [-9.806, 1.509, 17.142], [-15.29, 1.474, 17.028], [-2.785, 2.718, 17.392], [-8.297, 2.73, 17.524], [-13.792, 2.698, 17.427], [-16.489, 5.456, 17.319], [-5.49, 5.476, 17.373], [-10.984, 5.465, 17.425], [-1.506, 1.175, 17.675], [-7.025, 1.192, 17.824], [-12.517, 1.167, 17.774], [-1.186, 3.942, 17.644], [-6.722, 3.978, 17.767], [-12.188, 3.931, 17.756], [-2.528, 5.238, 19.416], [-8.067, 5.248, 19.586], [-13.695, 5.21, 19.407], [-0.07, 2.561, 19.333], [-5.465, 2.618, 19.345], [-11.088, 2.574, 19.455], [-4.867, 0.039, 19.311], [-10.48, 0.029, 19.493], [-16.054, -0.003, 19.323], [-3.143, 2.847, 19.261], [-8.737, 2.896, 19.39], [-14.287, 2.829, 19.263], [-17.644, 3.926, 21.002], [-6.422, 4.036, 21.054], [-12.291, 3.923, 21.048], [-1.277, 1.186, 21.008], [-6.54, 1.286, 21.073], [-12.558, 1.132, 21.019], [0.07, 5.375, 21.176], [-5.179, 5.454, 21.158], [-11.124, 5.428, 21.258], [-10.513, 4.29, 23.243], [-10.603, 7.159, 23.128], [-13.138, 6.35, 23.012], [-15.305, 4.945, 23.16], [-13.031, 9.027, 22.978], [-15.419, 7.735, 23.098], [-17.871, 6.637, 23.078], [-20.144, 5.342, 23.04], [-17.779, 9.289, 23.057], [-20.15, 8.093, 23.104], [-22.578, 6.932, 23.099], [-8.35, 5.68, 23.174], [-22.539, 9.542, 23.12], [-8.329, 8.411, 23.162], [-9.075, 4.373, 25.323], [-9.117, 7.112, 25.287], [-11.47, 5.923, 25.257], [-13.79, 4.815, 25.266], [-11.502, 8.662, 25.302], [-13.85, 7.582, 25.202], [-16.206, 6.368, 25.246], [-18.557, 5.186, 25.238], [-16.196, 9.104, 25.255], [-18.562, 7.942, 25.241], [-20.926, 6.74, 25.228], [-23.25, 5.528, 25.263], [-20.924, 9.485, 25.228], [-23.258, 8.266, 25.289], [-7.541, 4.204, 27.399], [-7.541, 6.945, 27.399], [-9.901, 5.77, 27.399], [-12.262, 4.596, 27.399], [-9.901, 8.511, 27.399], [-12.262, 7.336, 27.399], [-14.622, 6.162, 27.399], [-16.982, 4.987, 27.399], [-14.622, 8.902, 27.399], [-16.982, 7.728, 27.399], [-19.343, 6.553, 27.399], [-21.703, 5.379, 27.399], [-19.343, 9.294, 27.399], [-21.703, 8.119, 27.399], [-10.688, 4.465, 29.586], [-10.688, 7.206, 29.586], [-13.048, 6.031, 29.586], [-15.409, 4.857, 29.586], [-13.048, 8.772, 29.586], [-15.409, 7.597, 29.586], [-17.769, 6.423, 29.586], [-20.13, 5.248, 29.586], [-17.769, 9.163, 29.586], [-20.13, 7.989, 29.586], [-22.49, 6.814, 29.586], [-8.328, 5.64, 29.586], [-22.49, 9.555, 29.586], [-8.328, 8.38, 29.586]]}, "structure_relaxed_by_DFT": {"cell_angstrom": [[0.0, 5.481, 0.0], [-16.523, 0.0, 0.0], [0.0, 0.0, 35.086]], "elements": ["Ga", "Ga", "Ga", "O", "O", "O", "O", "O", "O", "La", "La", "La", "La", "La", "La", "O", "O", "O", "O", "O", "O", "O", "O", "O", "O", "O", "O", "Ga", "Ga", "Ga", "Ga", "Ga", "Ga", "O", "O", "O", "O", "O", "O", "La", "La", "La", "La", "La", "La", "O", "O", "O", "O", "O", "O", "O", "O", "O", "O", "O", "O", "Ga", "Ga", "Ga", "Ga", "Ga", "Ga", "O", "O", "O", "O", "O", "O", "La", "La", "La", "La", "La", "La", "O", "O", "O", "O", "O", "O", "O", "O", "O", "O", "O", "O", "Ga", "Ga", "Ga", "Ga", "Ga", "Ga", "O", "O", "O", "O", "O", "O", "La", "La", "La", "La", "La", "La", "O", "O", "O", "O", "O", "O", "O", "O", "O", "O", "O", "O", "Ga", "Ga", "Ga", "Rh", "Rh", "Rh", "Rh", "Rh", "Rh", "Rh", "Rh", "Rh", "Rh", "Rh", "Rh", "Rh", "Rh", "Rh", "Rh", "Rh", "Rh", "Rh", "Rh", "Rh", "Rh", "Rh", "Rh", "Rh", "Rh", "Rh", "Rh", "Rh", "Rh", "Rh", "Rh", "Rh", "Rh", "Rh", "Rh", "Rh", "Rh", "Rh", "Rh", "Rh", "Rh", "Rh", "Rh", "Rh", "Rh", "Rh", "Rh", "Rh", "Rh", "Rh", "Rh", "Rh", "Rh", "Rh", "Rh"], "positions_angstrom": [[-3.056, 3.01, 5.793], [-8.564, 3.01, 5.793], [-14.071, 3.01, 5.793], [-4.305, 1.822, 6.017], [-9.812, 1.822, 6.017], [-15.32, 1.822, 6.017], [-2.626, 4.64, 5.5], [-8.134, 4.64, 5.5], [-13.642, 4.64, 5.5], [-2.765, 0.199, 7.557], [-8.273, 0.199, 7.557], [-13.78, 0.199, 7.557], [-5.513, 2.88, 7.788], [-11.02, 2.88, 7.788], [-0.005, 2.88, 7.788], [-0.364, 5.332, 7.71], [-5.872, 5.332, 7.71], [-11.379, 5.332, 7.71], [-2.316, 2.702, 7.572], [-7.824, 2.702, 7.572], [-13.332, 2.702, 7.572], [-3.9, 4.293, 9.303], [-9.407, 4.293, 9.303], [-14.915, 4.293, 9.303], [-4.266, 1.566, 9.35], [-9.774, 1.566, 9.35], [-15.282, 1.566, 9.35], [-2.745, 2.762, 9.644], [-8.252, 2.762, 9.644], [-13.76, 2.762, 9.644], [-16.518, 0.006, 9.578], [-5.502, 0.006, 9.578], [-11.01, 0.006, 9.578], [-1.515, 1.257, 9.857], [-7.022, 1.257, 9.857], [-12.53, 1.257, 9.857], [-1.212, 3.942, 9.954], [-6.719, 3.942, 9.954], [-12.227, 3.942, 9.954], [-2.72, 5.378, 11.526], [-8.227, 5.378, 11.526], [-13.735, 5.378, 11.526], [-0.019, 2.624, 11.596], [-5.526, 2.624, 11.596], [-11.034, 2.624, 11.596], [-5.131, 0.049, 11.536], [-10.639, 0.049, 11.536], [-16.146, 0.049, 11.536], [-3.13, 2.786, 11.57], [-8.638, 2.786, 11.57], [-14.145, 2.786, 11.57], [-1.256, 3.988, 13.217], [-6.764, 3.988, 13.217], [-12.271, 3.988, 13.217], [-1.498, 1.247, 13.217], [-7.005, 1.247, 13.217], [-12.513, 1.247, 13.217], [0.0, 0.0, 13.499], [-5.508, 0.0, 13.499], [-11.015, 0.0, 13.499], [-2.754, 2.74, 13.499], [-8.261, 2.74, 13.499], [-13.769, 2.74, 13.499], [-4.258, 1.49, 13.778], [-9.763, 1.497, 13.784], [-15.26, 1.487, 13.775], [-4.022, 4.229, 13.77], [-9.517, 4.236, 13.78], [-15.027, 4.225, 13.77], [-2.789, 0.102, 15.425], [-8.31, 0.117, 15.462], [-13.782, 0.1, 15.415], [-5.501, 2.85, 15.427], [-10.97, 2.854, 15.461], [-16.502, 2.838, 15.425], [-0.397, 5.436, 15.412], [-5.932, 5.443, 15.44], [-11.388, 5.444, 15.448], [-2.375, 2.683, 15.448], [-7.899, 2.684, 15.493], [-13.36, 2.679, 15.468], [-4.021, 4.242, 17.011], [-9.502, 4.276, 17.088], [-15.006, 4.242, 17.004], [-4.293, 1.495, 17.036], [-9.803, 1.519, 17.134], [-15.282, 1.475, 17.038], [-2.789, 2.722, 17.39], [-8.294, 2.737, 17.487], [-13.793, 2.707, 17.411], [-16.492, 5.461, 17.31], [-5.494, 5.478, 17.35], [-10.988, 5.48, 17.388], [-1.489, 1.198, 17.682], [-7.02, 1.201, 17.8], [-12.504, 1.191, 17.76], [-1.209, 3.962, 17.65], [-6.731, 3.984, 17.748], [-12.204, 3.957, 17.728], [-2.567, 5.268, 19.365], [-8.101, 5.27, 19.508], [-13.688, 5.239, 19.361], [-0.042, 2.59, 19.291], [-5.48, 2.623, 19.318], [-11.066, 2.612, 19.388], [-4.904, 0.04, 19.31], [-10.496, 0.043, 19.466], [-16.03, -0.001, 19.305], [-3.183, 2.841, 19.258], [-8.74, 2.9, 19.364], [-14.262, 2.844, 19.26], [-17.679, 3.945, 20.958], [-6.469, 4.016, 21.046], [-12.258, 3.927, 21.066], [-1.279, 1.209, 20.969], [-6.629, 1.263, 21.071], [-12.577, 1.155, 21.025], [0.047, 5.376, 21.127], [-5.243, 5.447, 21.135], [-11.131, 5.468, 21.228], [-10.492, 4.265, 23.162], [-10.579, 7.14, 23.088], [-13.117, 6.323, 23.018], [-15.337, 4.983, 23.126], [-13.031, 9.001, 22.975], [-15.398, 7.758, 23.066], [-17.85, 6.629, 23.027], [-20.168, 5.355, 23.02], [-17.794, 9.292, 23.006], [-20.127, 8.091, 23.061], [-22.537, 6.917, 23.069], [-8.324, 5.674, 23.101], [-22.525, 9.539, 23.089], [-8.301, 8.384, 23.088], [-9.076, 4.364, 25.258], [-9.105, 7.101, 25.242], [-11.462, 5.912, 25.211], [-13.785, 4.804, 25.195], [-11.491, 8.664, 25.239], [-13.842, 7.571, 25.183], [-16.216, 6.394, 25.194], [-18.552, 5.181, 25.175], [-16.205, 9.126, 25.198], [-18.563, 7.937, 25.194], [-20.93, 6.753, 25.183], [-23.254, 5.532, 25.228], [-20.918, 9.486, 25.188], [-23.257, 8.271, 25.243], [-7.534, 4.199, 27.334], [-7.534, 6.939, 27.334], [-9.894, 5.765, 27.334], [-12.254, 4.59, 27.334], [-9.894, 8.505, 27.334], [-12.254, 7.331, 27.334], [-14.615, 6.156, 27.334], [-16.975, 4.982, 27.334], [-14.615, 8.897, 27.334], [-16.975, 7.722, 27.334], [-19.336, 6.548, 27.334], [-21.696, 5.373, 27.334], [-19.336, 9.288, 27.334], [-21.696, 8.114, 27.334], [-10.681, 4.46, 29.521], [-10.681, 7.2, 29.521], [-13.041, 6.026, 29.521], [-15.402, 4.851, 29.521], [-13.041, 8.766, 29.521], [-15.402, 7.592, 29.521], [-17.762, 6.417, 29.521], [-20.122, 5.243, 29.521], [-17.762, 9.158, 29.521], [-20.122, 7.983, 29.521], [-22.483, 6.809, 29.521], [-8.32, 5.634, 29.521], [-22.483, 9.549, 29.521], [-8.32, 8.375, 29.521]]}, "notes_on_the_results": {"warnings": ["The film wasn't laid on the reconstruction whose surface energy is given, but on a costlier one. On the lower one its height, its structure and any barrier could differ a good deal."], "why_null": "Values of work_of_adhesion_J_per_m2, work_to_part_J_per_m2, work_to_part_before_sides_relax_J_per_m2, work_to_part_by_PET_MAD_J_per_m2, given_back_as_sides_relax_J_per_m2, contact_angle_degrees, electron_barrier_with_HSE06_edges_eV and barrier_range_over_the_middle_atoms_eV that aren't known to be sound are left out."}, "run_times": ["search of a film's placings with PET-MAD (176 atoms): 396 s on 16 vCPUs (AMD EPYC).", "r²SCAN+rVV10 relaxation of a slab, 5 runs (56 to 176 atoms): 59 to 1,551 s each on 16 vCPUs (AMD EPYC, Intel Xeon).", "r²SCAN+rVV10 levels of a slab (176 atoms): 237 s on 16 vCPUs (AMD EPYC)."]}